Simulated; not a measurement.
{"subject": "AlSb with Sn on 3.12% of the Al sites (5.4×10²⁰ cm⁻³)", "series": ["Dopants on 3.12% of the Al sites of AlSb (5.4×10²⁰ cm⁻³)", "Sn on Al in AlSb"], "host": {"name": "AlSb", "space_group": "F-43m", "conventional_vectors_ang": {"a": [6.158, 0.0, 0.0], "b": [0.0, 0.0, 6.158], "c": [0.0, -6.158, 0.0]}, "about": "Its lattice was relaxed beforehand in our DFT code, with r²SCAN+rVV10.", "conduction_edge_at": "0.88 of the way from Γ to X", "valence_edge_at": "Γ"}, "cell": {"about": "One neutral dopant in a periodic cell with the undoped lattice, so the dopants form an ordered array, all of them substitutional, with no pairs, clusters or compensating defects. It doesn't show whether so much can be dissolved, or how much of it would be active in a real sample. In particular, one neutral dopant can't form a negative DX centre by taking another's electron.", "formula": "Al31Sb32Sn", "nearest_dopants_apart_ang": 12.3, "vectors_ang": [[12.316, 0.0, 0.0], [0.0, 12.316, 0.0], [0.0, 0.0, 12.316]]}, "structure": {"method": "r²SCAN in VASP 6.6.1 (our patched build), on a k-mesh of 3×3×3, through Γ, with our own optimiser. PBEsol first relaxed 6 starts with no symmetry in a cell of 64 atoms: the dopant on its site, with its neighbours moved out or in, with a bond broken in either of two ways, and shaken. r²SCAN then relaxed the lowest few there, each with the symmetry that it nearly had, and the best once more with no symmetry and a bond stretched. A form with less symmetry is taken only if it's lower by about 0.03 eV. In r²SCAN, a dopant whose valence differs from the replaced atom's began with a moment, and unless one is given lost it, or was lower without it. A hybrid's own relaxation, which wasn't run, might trap a carrier that this leaves free.", "site": "Al site, beside 4 Sb", "point_group": "-43m", "keeps_the_site's_symmetry": true, "dopant's_move_ang": 0.0, "bonds_ang": ["Sb 2.855", "Sb 2.855", "Sb 2.855", "Sb 2.855"], "the_replaced_atom's_bonds_ang": ["Sb 2.667", "Sb 2.667", "Sb 2.667", "Sb 2.667"], "atoms_near_the_dopant_ang": ["Sn 0.000 0.000 0.000", "Sb 1.648 -1.648 -1.648", "Sb 1.648 1.648 1.648", "Sb -1.648 -1.648 1.648", "Sb -1.648 1.648 -1.648"]}, "lattice_strain": {"method": "r²SCAN in VASP 6.6.1 (our patched build): the doped cell's stress, less the undoped cell's and corrected for the plane waves' cutoff and the forces left on its atoms, over the host's stiffness. This is the strain that would free the cell, to first order, averaged over the dopant's orientations. It includes the free carriers' own effect. The bands below are at the undoped lattice, and the gap's further change is the undoped host's under this strain, in r²SCAN.", "known_error": "Against measured lattices, for 17 dopants in Si, Ge, diamond, GaAs, GaSb and two oxides, the median error in the strain over the dopants' density was 0.25 Å³, or 9%, with every sign right, which passed our check. In those oxides, Nb's in SrTiO₃ was 1% too large, and Sn's in In₂O₃ 37% too small. It has no layered host.", "mean_linear_strain_percent": 0.248, "linear_strain_over_the_dopants'_density_ang3": 4.64, "gap's_further_change_eV": 0.01}, "bands": {"method": "Each method is a self-consistent run in VASP 6.6.1 (our patched build) on the structure above, with a Gaussian smearing of 0.08 eV and no spin–orbit coupling. Our own script unfolds its orbitals by projecting them on the host's Bloch states. A doped cell's band edge is where most of the weight of the host's edge state has gone, so the dopant's own states may lie in the gap beyond it. Where the dopant splits degenerate states, an edge or valley is the mean of those that fold onto one k-point of the cell. Changes are from the same cell with no dopant, and an edge's own shift is against the mean potential at the cores of the host's atoms beyond the dopant's neighbours. A share on an atom is that of the weight within all the atoms' spheres. Carriers count as free where over half of their orbital (or 35%, if that gives a whole number of them) lies on the host's few states nearest the edge, or nearly all on its nearest dozen, and the edge itself holds some. Two filled orbitals that share one such state evenly count as one. The plane waves reach 330 eV, with the PAW files Al_GW, Sb_GW and Sn_d. Levels are from the doped cell's valence edge, and their ranges are over the k-points that were run. The dopant's own are the states with over a quarter of their weight on it, within the energies that were looked at. For these levels, an edge that isn't well defined is taken as the undoped cell's, aligned by the potential at the cores, or, in a cell with no free carriers or partly filled band, as its lowest empty level, if that is higher.", "known_error": "Which of a dopant's carriers are bound, and its own levels, weren't checked against measurements, and one dopant in a cell can't be a mixture of charge states. Mo on 6.25% of In₂O₃'s In sites has no free electrons here in HSE06, though measured Mo-doped films have 2 to 5×10²⁰ cm⁻³. In our tests on F in ZnO and Al in Si, a cutoff of 620 eV with finer grids moved the meta-GGAs' change of gap, Fermi level and mass by at most 1%. For Al in 54 atoms of Si, a finer k-mesh moved HSE06's by 3%, 1% and under 1%. The array's shape matters. For 147 dopants in two shapes of cell, scaled to one concentration, r²SCAN's change of gap differed by a median of 0.012 eV (28% of it), and for one in ten by over 0.04 eV, or more than its own size.", "HSE06, a screened hybrid": {"k_mesh": "2×2×2, shifted off Γ", "spin": "It was started with a moment, and the array's moments are all parallel. An edge's level is the two spins' mean.", "outcome": "It gives no free carriers.", "moment_bohr_magnetons": {"cell": 0.99, "in_the_dopant's_sphere": 0.13, "in_its_neighbours'": 0.32}, "undoped_gap_eV": 1.739, "conduction_edge": {"note": "It isn't well defined, since the dopant spreads its weight over levels that lie well apart.", "split_in_the_minority_spin_between": [{"shift_eV": -0.124, "weight_percent": 48}, {"shift_eV": 0.056, "weight_percent": 50}]}, "valence_edge": {"shift_eV": -0.018, "weight_kept_percent": 99, "on_the_dopant_percent": 0.9, "minority_spin_over_majority_eV": 0.011}, "gap_between_the_cell's_filled_and_empty_bands_at_the_k_points_run_eV": -0.081, "next_valleys": [{"band": "conduction", "at": "L", "from_the_edge_when_undoped_eV": 0.191, "change_eV": null}, {"band": "conduction", "at": "Γ", "from_the_edge_when_undoped_eV": 0.527, "change_eV": null}], "impurity_bands_in_the_gap": [{"spin": "majority", "range_at_its_few_k_points_eV": [1.08, 1.52], "on_the_dopant_percent": 22, "on_its_neighbours_percent": 47, "can_hold_electrons": 1}], "energies_looked_at_eV": [-1.1, 3.7], "notes": ["The cell's own gap is negative, as its filled and empty bands overlap.", "Its k-mesh is too coarse to give a wide band's mean level or filling, and may part one such band into several entries."]}, "r²SCAN, a meta-GGA": {"k_mesh": "6×6×6, shifted off Γ", "spin": "It was started with a moment, and lost it.", "outcome": "The dopant mixes so strongly with the host's conduction band that its electrons are neither clearly free nor clearly bound, so they are given no number, Fermi level or mass.", "undoped_gap_eV": 1.469, "conduction_edge": {"note": "It isn't well defined, since the dopant spreads its weight over levels that lie well apart.", "split_between": [{"shift_eV": -0.231, "weight_percent": 25}, {"shift_eV": 0.019, "weight_percent": 73}]}, "valence_edge": {"shift_eV": -0.021, "weight_kept_percent": 99, "on_the_dopant_percent": 0.9}, "next_valleys": [{"band": "conduction", "at": "L", "from_the_edge_when_undoped_eV": 0.229, "change_eV": null}, {"band": "conduction", "at": "Γ", "from_the_edge_when_undoped_eV": 0.626, "change_eV": null}], "impurity_bands_in_the_gap": [{"mean_eV": 1.42, "range_eV": [1.05, 1.54], "filled_percent": 50, "on_the_dopant_percent": 20, "on_its_neighbours_percent": 46, "can_hold_electrons": 2}], "energies_looked_at_eV": [-1.1, 3.4], "notes": ["It may also have a state with a moment, as another method does. Their energies weren't compared."]}, "TASK, a meta-GGA made for band gaps": {"k_mesh": "6×6×6, shifted off Γ", "spin": "It was started with a moment, and the array's moments are all parallel. An edge's level is the two spins' mean.", "outcome": "It gives no free carriers.", "moment_bohr_magnetons": {"cell": 0.85, "in_the_dopant's_sphere": 0.12, "in_its_neighbours'": 0.33}, "undoped_gap_eV": 2.083, "gap_change_eV": 0.014, "conduction_edge": {"shift_eV": 0.0, "weight_kept_percent": 83, "on_the_dopant_percent": 4.5, "split_in_the_minority_spin_between": [{"shift_eV": -0.328, "weight_percent": 15}, {"shift_eV": 0.016, "weight_percent": 83}], "minority_spin_over_majority_eV": 0.032}, "valence_edge": {"shift_eV": -0.014, "weight_kept_percent": 99, "on_the_dopant_percent": 0.9, "minority_spin_over_majority_eV": 0.015}, "gap_between_the_cell's_filled_and_empty_bands_at_the_k_points_run_eV": -0.146, "next_valleys": [{"band": "conduction", "at": "L", "from_the_edge_when_undoped_eV": 0.373, "change_eV": null}, {"band": "conduction", "at": "Γ", "from_the_edge_when_undoped_eV": 0.956, "change_eV": -0.095}], "conduction_band_at_the_level_that_one_electron_for_each_dopant_would_reach": {"slope_over_the_undoped_band's": 0.97, "at_each_pair_of_k_points": [0.98, 0.97, 0.97], "with_only_the_seven_nearest_put_down_to_the_array": 0.97, "with_the_array's_own_slowing": 0.95, "weight_kept_percent": 78, "on_the_dopant_percent": 4.2, "mostly_in_its_shell": "p", "on_the_replaced_atom_when_undoped_percent": 1.3}, "impurity_bands_in_the_gap": [{"spin": "majority", "mean_eV": 1.63, "range_eV": [1.29, 1.73], "filled_percent": 92, "on_the_dopant_percent": 21, "on_its_neighbours_percent": 54, "can_hold_electrons": 1}, {"spin": "minority", "mean_eV": 1.91, "range_eV": [1.58, 2.01], "filled_percent": 8, "on_the_dopant_percent": 21, "on_its_neighbours_percent": 51, "can_hold_electrons": 1}], "energies_looked_at_eV": [-1.1, 4.0], "notes": ["The cell's own gap is negative, as its filled and empty bands overlap."]}, "LAK, a meta-GGA made for gaps and bonding": {"k_mesh": "6×6×6, shifted off Γ", "spin": "It was started with a moment, and the array's moments are all parallel. An edge's level is the two spins' mean.", "outcome": "The dopant mixes so strongly with the host's conduction band that its electrons are neither clearly free nor clearly bound, so they are given no number, Fermi level or mass.", "moment_bohr_magnetons": {"cell": 0.77, "in_the_dopant's_sphere": 0.08, "in_its_neighbours'": 0.28}, "undoped_gap_eV": 1.645, "conduction_edge": {"note": "It isn't well defined, since the dopant spreads its weight over levels that lie well apart.", "split_in_the_minority_spin_between": [{"shift_eV": -0.121, "weight_percent": 49}, {"shift_eV": 0.055, "weight_percent": 47}]}, "valence_edge": {"shift_eV": -0.018, "weight_kept_percent": 99, "on_the_dopant_percent": 1.0, "minority_spin_over_majority_eV": 0.008}, "next_valleys": [{"band": "conduction", "at": "L", "from_the_edge_when_undoped_eV": 0.216, "change_eV": null}, {"band": "conduction", "at": "Γ", "from_the_edge_when_undoped_eV": 0.706, "change_eV": null}], "impurity_bands_in_the_gap": [{"spin": "majority", "mean_eV": 1.46, "range_eV": [1.1, 1.58], "filled_percent": 88, "on_the_dopant_percent": 21, "on_its_neighbours_percent": 49, "can_hold_electrons": 1}], "energies_looked_at_eV": [-1.1, 3.5]}, "agreement": "The methods that give one agree on the number of free carriers."}, "run_times": ["PBEsol relaxation of a doped cell in VASP, 6 runs (64 atoms): 174 to 440 s each on 8 vCPUs (AMD EPYC, Intel Xeon).", "r²SCAN relaxation of a doped cell in VASP, 2 runs (64 atoms): 447 to 531 s each on 16 vCPUs (AMD EPYC, Intel Xeon).", "r²SCAN relaxation of a doped cell in VASP (64 atoms): 1,738 s on 32 vCPUs (Intel Xeon).", "r²SCAN bands of the doped cell in VASP, 2 runs (64 atoms): 396 to 931 s each on 32 vCPUs (AMD EPYC, Intel Xeon).", "r²SCAN stress of the doped cell in VASP (64 atoms): 1,737 s on 32 vCPUs (AMD EPYC).", "r²SCAN stress of the undoped cell in VASP (64 atoms): 576 s on 16 vCPUs (AMD EPYC).", "r²SCAN bands of the undoped cell in VASP (64 atoms): 401 s on 32 vCPUs (Intel Xeon).", "TASK bands of the doped cell in VASP (64 atoms): 1,296 s on 32 vCPUs (AMD EPYC).", "TASK bands of the undoped cell in VASP (64 atoms): 410 s on 32 vCPUs (Intel Xeon).", "LAK bands of the doped cell in VASP (64 atoms): 1,082 s on 32 vCPUs (AMD EPYC).", "LAK bands of the undoped cell in VASP (64 atoms): 419 s on 32 vCPUs (AMD EPYC).", "HSE06 bands of the doped cell in VASP (64 atoms): 3,997 s on 32 vCPUs (AMD EPYC).", "HSE06 bands of the undoped cell in VASP (64 atoms): 1,646 s on 32 vCPUs (AMD EPYC)."]}